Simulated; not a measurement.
{"subject": "Diffusion of one V adatom on bare θ-TaN(0001), ending in Ta", "series": ["Adatoms on bare θ-TaN(0001), ending in Ta, in which the adatom changes", "V adatoms on bare faces of compounds and semiconductors, in which the substrate changes"], "substrate": "The cell has Ta₄₈N₃₆ and one adatom, in 10.15 × 10.15 Å at 120°, and is 24.1 Å high. The slab was cut from the bulk crystal, with 7 atomic layers, and Ta outermost on both sides. The lowest 3 are held at the bulk's places. Its lattice constants are r²SCAN+rVV10's. θ-TaN has the structure of WC, and isn't the usual hexagonal phase, ε. Barrier films are mostly cubic or amorphous. The clean slab was relaxed in each semilocal method, also from one random shake, which found nothing lower by over 0.02 eV.", "method": {"rev-vdW-DF2": "Plane-wave PAW in the DFT code, with a cutoff of 510 eV (the middle of a smooth one), 3 × 3 k-points centred on Γ, Gaussian smearing of 0.15 eV extrapolated to zero, and a dipole correction. Spin is collinear, with a free moment. Each site and saddle is converged to 0.03 eV/Å on DFT's own forces, and each saddle's DFT curvature along its path is negative or nearly zero, unless a doubt says otherwise. Forces had an SCF tolerance of 1e-6 eV an atom, which is looser than the default. Each energy had the default, and the program's search for lower electronic states. In a magnetic slab that search keeps the order of the slab's moments.", "r²SCAN+rVV10": "Converged in the same way in the same cell, with a cutoff of 510 eV. Its points began at rev-vdW-DF2's, and it had no search of its own for other sites or paths.", "RPBE": "Converged in the same way in the same cell, with a cutoff of 510 eV. Its points began at rev-vdW-DF2's, and it had no search of its own for other sites or paths.", "search": "The learned potential PET-OMat-S v1.0.0, corrected to this case's 16 rev-vdW-DF2 points, proposed the structures. From 6 unlike places it found 2 sites and traced 1 path between sites. Exchange with the surface's atoms isn't covered. Every energy here is DFT's, but which sites a saddle joins, and the stability of each point in other directions, rest on that corrected potential.", "left_out": "The energies have no zero-point or thermal part, and no spin–orbit coupling. The cell is neutral, and the surface has no defects but those named."}, "known_errors": ["Against 87 measured barriers on flat faces, mostly of metals, r²SCAN+rVV10's median error is 26% (0.08 eV), more often too high than too low, which misses our mark of 20%. Between cases that share an adatom or a substrate and differ by over 0.1 eV, it has the right order in 169 of 186 pairs, with a mean error of 47% of the mean difference. The measurements have errors too, and those of different laboratories sometimes differ severalfold. Only 9 of them aren't on metals (Ge(001), Si(001), TiO2(110), graphene), and there the median error is 31% (0.09 eV), or 26% in PBEsol.", "Against 26 measured adsorption energies of metal atoms, nearly all on metals, r²SCAN+rVV10's median error is 26% (0.53 eV; always guessing the measured median gives 15%), and it binds too strongly in 21. That misses our mark of 10%.", "A harder search from other starts, begun on another potential, was made for 19 random cases of this sort (4 slower ones, on the less symmetric faces above all, had not ended, and may do worse). It changed 1 of 18 barriers by over 0.03 eV (+0.12 eV), and 3 more had a value in only one of the searches. Rearranged structures are only met by chance, and it met one over 0.1 eV below the usual search's lowest in 4 of those cases. In one its lowest site was 0.1 eV (3%) lower.", "Thicker or wider slabs of this sort weren't tried with an adatom."], "meanings": "An adsorption energy is from the clean slab and the free atom, and is negative where the atom binds. A barrier for hopping is the highest saddle on the lowest route that was found from the adatom's lowest site to a copy of it, less that site's energy. A structure counts as rearranged, and not as a site, if an atom of the slab has left its place, or if the adatom lies over 2 Å below where it would touch the slab from above (by covalent radii).", "doubts": ["Some of these results are doubtful; see the notes after them."], "energies_eV": {"barrier for hopping, in the easiest direction": {"rev-vdW-DF2": 0.125, "r²SCAN+rVV10": 0.139, "RPBE": 0.124}, "adsorption energy": {"rev-vdW-DF2": -4.893, "r²SCAN+rVV10": -4.814, "RPBE": -4.442}}, "agreement_between_methods": ["The barrier for hopping spans 0.015 eV among these 3 methods, or 12% of their mean size.", "The adsorption energy spans 0.451 eV among these 3 methods, or 10% of their mean size.", "They agree on the sign of each energy that more than one of them gives."], "rates_per_second": {"about": "At 25, 100, 250 and 400 °C, for crossing one copy of that saddle from the site that its barrier counts from, by transition-state theory with no tunnelling or recrossing. Every method takes rev-vdW-DF2's prefactors, which treat the adatom alone, on a held slab, as a quantum harmonic oscillator. The prefactors haven't been checked against measurements, and an error of 0.1 eV in a barrier changes a rate 49-fold at 25 °C and 5.6-fold at 400 °C.", "hopping, in the easiest direction": {"prefactor": "2.0e12, 2.0e12, 2.0e12, 2.0e12 (from vibrations of 2.8, 2.8 and 6.8 THz at the site, and 3.9 and 6.8 THz across the saddle)", "note": "The barrier is under 3 kT from 250 °C in rev-vdW-DF2 and RPBE, and from 400 °C in r²SCAN+rVV10. The motion is then no longer by separate hops, and the rate is only a scale.", "rev-vdW-DF2": "1.6e10, 4.1e10, 1.3e11, 2.3e11", "r²SCAN+rVV10": "9.0e9, 2.7e10, 9.2e10, 1.8e11", "RPBE": "1.6e10, 4.3e10, 1.3e11, 2.4e11", "fastest_over_slowest": "1.8, 1.6, 1.4, 1.3"}}, "routes_in_rev-vdW-DF2": {"barrier for hopping, in the easiest direction": "Routes of this height span the whole plane. On the corrected potential one of them has 2 moves, of 1.7 and 1.7 Å, and advances by (0.0, -2.9) Å."}, "sites_and_saddles_in_rev-vdW-DF2": {"lowest site": {"nearest_neighbours_A": "3 Ta at 2.65", "height_over_the_clean_slab's_outermost_atom_A": 2.0, "most_displaced_atom_of_the_slab": "Ta, by 0.03 Å", "adatom's_Bader_charge_e": 0.07, "adatom's_Hirshfeld_moment_muB": 2.44, "cell's_moment_muB": 1.99, "change_in_the_work_function_eV": -0.85, "atoms_around_the_adatom_A": "V 0.00 0.00 0.00; Ta 0.85 1.48 -2.02; Ta 0.85 -1.48 -2.02; Ta -1.71 0.00 -2.02; N 1.70 0.00 -3.47; N -0.85 1.47 -3.47; N -0.85 -1.47 -3.47; Ta 3.39 0.00 -1.98; Ta -1.70 -2.94 -1.98; Ta -1.70 2.94 -1.98"}, "saddle of the hop": {"energy_over_the_lowest_site_eV": 0.125, "nearest_neighbours_A": "2 Ta at 2.55", "height_over_the_clean_slab's_outermost_atom_A": 2.02, "most_displaced_atom_of_the_slab": "Ta, by 0.05 Å", "adatom's_Bader_charge_e": 0.15, "adatom's_Hirshfeld_moment_muB": 2.44, "cell's_moment_muB": 2.01, "change_in_the_work_function_eV": -0.85, "adatom's_rough_share_of_the_motion_along_the_path": 0.97, "atoms_around_the_adatom_A": "V 0.00 0.00 0.00; Ta -0.03 1.49 -2.06; Ta -0.03 -1.50 -2.06; Ta 2.46 0.00 -1.98; Ta -2.54 0.00 -2.00; N 0.81 0.00 -3.50; N -1.75 1.46 -3.50; N -1.75 -1.47 -3.50"}, "other site 1": {"energy_over_the_lowest_site_eV": 0.03, "nearest_neighbours_A": "3 Ta at 2.65", "height_over_the_clean_slab's_outermost_atom_A": 2.04, "most_displaced_atom_of_the_slab": "Ta, by 0.04 Å", "adatom's_Bader_charge_e": 0.13, "adatom's_Hirshfeld_moment_muB": 2.49, "cell's_moment_muB": 2.14, "change_in_the_work_function_eV": -0.84, "atoms_around_the_adatom_A": "V 0.00 0.00 0.00; Ta -0.84 1.46 -2.04; Ta -0.84 -1.47 -2.04; Ta 1.70 0.00 -2.04; N 0.00 0.00 -3.51; Ta -3.35 0.00 -2.02; Ta 1.68 2.90 -2.02; Ta 1.68 -2.90 -2.02"}}, "clean_surface": {"work_function_eV": {"rev-vdW-DF2": 5.22, "r²SCAN+rVV10": 5.22, "RPBE": 4.92}, "top_layer's_d_band_centre_from_the_Fermi_level_eV": {"rev-vdW-DF2": {"Ta": 1.27}}, "largest_Hirshfeld_moment_of_an_atom_muB": {"rev-vdW-DF2": 0.0, "r²SCAN+rVV10": 0.32, "RPBE": 0.0}}, "free_atom": {"moment_muB": {"rev-vdW-DF2": 5.0, "r²SCAN+rVV10": 5.0, "RPBE": 5.0}, "has_fractional_occupations_in": ["rev-vdW-DF2"], "note": "Each is that method's lowest state, while the real atom has 3 unpaired electrons (by ASE's table)."}, "notes_on_the_results": {"doubts": ["For the clean slab, the program warned in r²SCAN+rVV10 that a lower magnetic order may exist.", "For the other site 1 and clean slab, the program warned in r²SCAN+rVV10 that it couldn't confirm the electronic state as the lowest.", "The clean slab is magnetic in r²SCAN+rVV10 (up to 0.32 μB on an atom), but not in rev-vdW-DF2 and RPBE. That magnetism may be an error of the functional, which its values then carry."]}, "run_times": ["r²SCAN+rVV10 relaxation of a clean slab (84 atoms): 3,736 s on 16 vCPUs (AMD EPYC).", "rev-vdW-DF2 relaxation of a clean slab, 2 runs (84 atoms): 76 to 416 s each on 16 vCPUs (AMD EPYC).", "search for sites and paths on the learned potential PET-OMat-S v1.0.0 (85 atoms): 146 s on 8 vCPUs (AMD EPYC).", "rev-vdW-DF2 single points that steer the search in the DFT code, 2 runs (85 atoms): 248 to 280 s each on 16 vCPUs (AMD EPYC).", "search for sites and paths on the learned potential PET-OMat-S v1.0.0, corrected to the DFT points so far, 3 runs (85 atoms): 98 to 131 s each on 8 vCPUs (AMD EPYC).", "rev-vdW-DF2 points that settle a minimum, and its search for lower states, in the DFT code, 2 runs (85 atoms): 1,106 to 1,438 s each on 16 vCPUs (AMD EPYC, Intel Xeon).", "rev-vdW-DF2 points that settle a saddle, and its search for lower states, in the DFT code, 2 runs (85 atoms): 1,045 to 1,467 s each on 16 vCPUs (AMD EPYC, Intel Xeon).", "rev-vdW-DF2 single point of a clean slab, with the search for lower states, in the DFT code (84 atoms): 363 s on 16 vCPUs (AMD EPYC).", "rev-vdW-DF2 states of a free atom in the DFT code (1 atoms): 82 s on 8 vCPUs (AMD EPYC).", "rev-vdW-DF2 single points for the adatom's vibrations in the DFT code, 2 runs (85 atoms): 1,206 to 1,212 s each on 16 vCPUs (AMD EPYC 9755).", "r²SCAN+rVV10 single point of a clean slab, with the search for lower states, in the DFT code (84 atoms): 2,567 s on 16 vCPUs (AMD EPYC).", "r²SCAN+rVV10 states of a free atom in the DFT code (1 atoms): 96 s on 8 vCPUs (AMD EPYC).", "r²SCAN+rVV10 points that settle a minimum, and its search for lower states, in the DFT code, 2 runs (85 atoms): 4,383 to 9,502 s each on 16 vCPUs (Intel Xeon).", "r²SCAN+rVV10 points that settle a saddle, and its search for lower states, in the DFT code (85 atoms): 10,604 s on 16 vCPUs (Intel Xeon).", "RPBE relaxation of a clean slab, 2 runs (84 atoms): 134 to 441 s each on 16 vCPUs (AMD EPYC).", "RPBE single point of a clean slab, with the search for lower states, in the DFT code (84 atoms): 514 s on 16 vCPUs (AMD EPYC).", "RPBE states of a free atom in the DFT code (1 atoms): 34 s on 8 vCPUs (AMD EPYC).", "RPBE points that settle a minimum, and its search for lower states, in the DFT code, 2 runs (85 atoms): 720 to 929 s each on 16 vCPUs (AMD EPYC, Intel Xeon).", "RPBE points that settle a saddle, and its search for lower states, in the DFT code (85 atoms): 4,740 s on 16 vCPUs (Intel Xeon)."]}